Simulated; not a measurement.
{"subject": "Si₃Ge with Sn on 1.56% of the Ge sites (1.9×10²⁰ cm⁻³)", "series": ["Dopants on 1.56% of the Ge sites of Si₃Ge (1.9×10²⁰ cm⁻³)", "Sn on Ge in Si₃Ge"], "host": {"name": "Si₃Ge", "space_group": "P-4m2", "conventional_vectors_ang": {"a": [0.0, -3.886, 0.0], "b": [3.886, 0.0, 0.0], "c": [0.0, 0.0, 5.493]}, "about": "Its lattice was relaxed beforehand in our DFT code, with r²SCAN. It's an ordered model of an alloy whose real crystals are usually disordered.", "conduction_edge_at": "M", "valence_edge_at": "Γ"}, "cell": {"about": "One neutral dopant in a periodic cell with the undoped lattice, so the dopants form an ordered array, all of them substitutional, with no pairs, clusters or compensating defects. It doesn't show whether so much can be dissolved, or how much of it would be active in a real sample. In particular, one neutral dopant can't form a negative DX centre by taking another's electron.", "formula": "Ge63Si192Sn", "nearest_dopants_apart_ang": 19.0, "vectors_ang": [[0.0, 15.542, 10.985], [15.542, 0.0, -10.985], [0.0, 15.542, -10.985]]}, "structure": {"method": "r²SCAN in VASP 6.6.1 (our patched build), on a k-mesh of 3×3×3, through Γ, with our own optimiser. PBEsol first relaxed 6 starts with no symmetry in a cell of 64 atoms: the dopant on its site, with its neighbours moved out or in, with a bond broken in either of two ways, and shaken. r²SCAN then relaxed the lowest few there, each with the symmetry that it nearly had, and the best once more with no symmetry and a bond stretched. The lowest, and up to three others that might be lower at this concentration, were then relaxed in this cell. A form with less symmetry is taken only if it's lower by about 0.03 eV. In r²SCAN, a dopant whose valence differs from the replaced atom's began with a moment, and unless one is given lost it, or was lower without it. A hybrid's own relaxation, which wasn't run, might trap a carrier that this leaves free.", "site": "Ge site, beside 4 Si", "point_group": "-42m", "keeps_the_site's_symmetry": true, "dopant's_move_ang": 0.0, "bonds_ang": ["Si 2.534", "Si 2.534", "Si 2.534", "Si 2.534"], "the_replaced_atom's_bonds_ang": ["Si 2.396", "Si 2.396", "Si 2.396", "Si 2.396"], "atoms_near_the_dopant_ang": ["Sn 0.000 0.000 0.000", "Si 0.000 2.055 1.483", "Si -2.055 0.000 -1.483", "Si 2.055 0.000 -1.483", "Si 0.000 -2.055 1.483", "Si 1.960 1.963 2.774", "Si -1.963 -1.960 -2.774", "Si 1.963 -1.960 -2.774", "Si -1.963 1.960 -2.774", "Si 1.963 1.960 -2.774", "Si -1.960 -1.963 2.773", "Si 1.960 -1.963 2.773", "Si -1.960 1.963 2.774", "Ge 0.000 3.925 0.000", "Ge 3.925 0.000 0.000", "Ge 0.000 -3.925 0.000", "Ge -3.925 0.000 0.000"]}, "lattice_strain": {"method": "r²SCAN in VASP 6.6.1 (our patched build): the doped cell's stress, less the undoped cell's and corrected for the plane waves' cutoff and the forces left on its atoms, over the host's stiffness. This is the strain that would free the cell, to first order, averaged over the dopant's orientations. It includes the free carriers' own effect. The bands below are at the undoped lattice, and the gap's further change is the undoped host's under this strain, in r²SCAN.", "known_error": "Against measured lattices, for 17 dopants in Si, Ge, diamond, GaAs, GaSb and two oxides, the median error in the strain over the dopants' density was 0.25 Å³, or 9%, with every sign right, which passed our check. In those oxides, Nb's in SrTiO₃ was 1% too large, and Sn's in In₂O₃ 37% too small. It has no layered host.", "mean_linear_strain_percent": 0.062, "by_axis_percent": {"across c": 0.061, "along c": 0.065}, "linear_strain_over_the_dopants'_density_ang3": 3.3, "gap's_further_change_eV": 0.004}, "bands": {"method": "Each method is a self-consistent run in VASP 6.6.1 (our patched build) on the structure above, with a Gaussian smearing of 0.08 eV and no spin–orbit coupling. Our own script unfolds its orbitals by projecting them on the host's Bloch states. A doped cell's band edge is where most of the weight of the host's edge state has gone, so the dopant's own states may lie in the gap beyond it. Where the dopant splits degenerate states, an edge or valley is the mean of those that fold onto one k-point of the cell. Changes are from the same cell with no dopant, and an edge's own shift is against the mean potential at the cores of the host's atoms beyond the dopant's neighbours. A share on an atom is that of the weight within all the atoms' spheres. Carriers count as free where over half of their orbital (or 35%, if that gives a whole number of them) lies on the host's few states nearest the edge, or nearly all on its nearest dozen, and the edge itself holds some. Two filled orbitals that share one such state evenly count as one. The plane waves reach 330 eV, with the PAW files Ge_GW, Si_GW and Sn_d. The array folds host states near the conduction edge onto each other, and the dopant's self-consistent potential mixes them. The scattering potential is the root-mean-square matrix element between those that first become nearly level, about 0.20 eV from the edge and 0.40 Å⁻¹ apart, times the cell's volume. Where a second band is nearly level at the same wavevector, the mean includes the element with it too, which may be zero by symmetry. In the Born approximation the rate of scattering between them goes as its square. It isn't a mobility, and says nothing of scattering between other states. It's left out where the dopant mixes them strongly with further levels.", "known_error": "For 11 isovalent dopants in tetrahedral hosts and In₂O₃, HSE06's change of gap, with the lattice free, always had the measured sign, and a median error of 0.02 eV, or 18% (15 to 34% in the meta-GGAs). It missed our check on the differences between one host's dopants. In our tests on F in ZnO and Al in Si, a cutoff of 620 eV with finer grids moved the meta-GGAs' change of gap, Fermi level and mass by at most 1%. For Al in 54 atoms of Si, a finer k-mesh moved HSE06's by 3%, 1% and under 1%. The array's shape matters. For 147 dopants in two shapes of cell, scaled to one concentration, r²SCAN's change of gap differed by a median of 0.012 eV (28% of it), and for one in ten by over 0.04 eV, or more than its own size.", "r²SCAN, a meta-GGA": {"k_mesh": "3×3×3, through Γ", "spin": "It was run without spin.", "outcome": "It gives no free carriers.", "undoped_gap_eV": 0.553, "gap_change_eV": -0.008, "conduction_edge": {"shift_eV": -0.001, "weight_kept_percent": 100, "on_the_dopant_percent": 0.8}, "valence_edge": {"shift_eV": 0.007, "weight_kept_percent": 99, "on_the_dopant_percent": 1.0}, "gap_between_the_cell's_filled_and_empty_bands_at_the_k_points_run_eV": 0.545, "next_valleys": [{"band": "conduction", "at": "0.33 of the way from Γ to Z", "from_the_edge_when_undoped_eV": 0.189, "change_eV": 0.002}], "conduction_band_at_the_level_that_one_electron_for_each_dopant_would_reach": {"slope_over_the_undoped_band's": 1.0, "at_each_pair_of_k_points": [1.0, 1.0, 1.0, 1.0], "with_only_the_seven_nearest_put_down_to_the_array": 1.0, "with_the_array's_own_slowing": 1.0, "weight_kept_percent": 100, "on_the_dopant_percent": 0.7, "mostly_in_its_shell": "s", "on_the_replaced_atom_when_undoped_percent": 0.6}, "scattering_potential_for_electrons_eV_ang3": 2.0}, "TASK, a meta-GGA made for band gaps": {"k_mesh": "3×3×3, through Γ", "spin": "It was run without spin.", "outcome": "It gives no free carriers.", "undoped_gap_eV": 0.757, "gap_change_eV": -0.01, "conduction_edge": {"shift_eV": -0.002, "weight_kept_percent": 100, "on_the_dopant_percent": 0.7}, "valence_edge": {"shift_eV": 0.008, "weight_kept_percent": 99, "on_the_dopant_percent": 1.0}, "gap_between_the_cell's_filled_and_empty_bands_at_the_k_points_run_eV": 0.746, "next_valleys": [{"band": "conduction", "at": "0.33 of the way from Γ to Z", "from_the_edge_when_undoped_eV": 0.254, "change_eV": 0.002}], "conduction_band_at_the_level_that_one_electron_for_each_dopant_would_reach": {"slope_over_the_undoped_band's": 1.0, "at_each_pair_of_k_points": [1.0, 1.0, 1.0, 1.0], "with_only_the_seven_nearest_put_down_to_the_array": 1.0, "with_the_array's_own_slowing": 1.0, "weight_kept_percent": 100, "on_the_dopant_percent": 0.7, "mostly_in_its_shell": "s", "on_the_replaced_atom_when_undoped_percent": 0.6}, "scattering_potential_for_electrons_eV_ang3": 2.0}, "LAK, a meta-GGA made for gaps and bonding": {"k_mesh": "3×3×3, through Γ", "spin": "It was run without spin.", "outcome": "It gives no free carriers.", "undoped_gap_eV": 0.929, "gap_change_eV": -0.009, "conduction_edge": {"shift_eV": -0.001, "weight_kept_percent": 100, "on_the_dopant_percent": 0.7}, "valence_edge": {"shift_eV": 0.008, "weight_kept_percent": 99, "on_the_dopant_percent": 1.1}, "gap_between_the_cell's_filled_and_empty_bands_at_the_k_points_run_eV": 0.92, "next_valleys": [{"band": "conduction", "at": "0.33 of the way from Γ to Z", "from_the_edge_when_undoped_eV": 0.156, "change_eV": 0.001}], "conduction_band_at_the_level_that_one_electron_for_each_dopant_would_reach": {"slope_over_the_undoped_band's": 1.0, "at_each_pair_of_k_points": [1.0, 1.0, 1.0, 1.0], "with_only_the_seven_nearest_put_down_to_the_array": 1.0, "with_the_array's_own_slowing": 1.0, "weight_kept_percent": 100, "on_the_dopant_percent": 0.7, "mostly_in_its_shell": "s", "on_the_replaced_atom_when_undoped_percent": 0.6}, "scattering_potential_for_electrons_eV_ang3": 2.0}, "no_result": {"HSE06": "It wasn't run in this cell."}, "agreement": "The methods agree on the number of free carriers. At the undoped lattice the gap changes by no more than 0.01 eV in r²SCAN, TASK and LAK."}, "run_times": ["PBEsol relaxation of a doped cell in VASP, 6 runs (64 atoms): 159 to 414 s each on 8 vCPUs (AMD EPYC).", "r²SCAN relaxation of a doped cell in VASP (64 atoms): 389 s on 16 vCPUs (AMD EPYC).", "r²SCAN relaxation of a doped cell in VASP, 2 runs (64 to 256 atoms): 833 to 5,375 s each on 32 vCPUs (AMD EPYC).", "r²SCAN bands of the doped cell in VASP (256 atoms): 5,674 s on 32 vCPUs (Intel Xeon).", "r²SCAN bands of the undoped cell in VASP (256 atoms): 5,039 s on 32 vCPUs (AMD EPYC).", "TASK bands of the doped cell in VASP (256 atoms): 6,132 s on 32 vCPUs (AMD EPYC).", "TASK bands of the undoped cell in VASP (256 atoms): 4,711 s on 32 vCPUs (AMD EPYC).", "LAK bands of the doped cell in VASP (256 atoms): 5,509 s on 32 vCPUs (AMD EPYC).", "LAK bands of the undoped cell in VASP (256 atoms): 6,375 s on 32 vCPUs (AMD EPYC).", "r²SCAN stress of the doped cell in VASP (256 atoms): 6,709 s on 32 vCPUs (AMD EPYC).", "r²SCAN stress of the undoped cell in VASP (256 atoms): 7,650 s on 32 vCPUs (AMD EPYC)."]}